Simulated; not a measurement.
{"formula": "SrScOsO6", "space_group": "P312", "property": "magnetic ground state among collinear orders", "method": {"name": "r²SCAN", "program": "dft", "known_error": "On insulators without a U in our tests, it told rightly whether a magnet has a net moment or is an antiferromagnet in 124 of 135, missed measured ordered moments by 0.4 μB on average, and gave an order to 9 of 22 that really have none. Its competing phases and elements may have used any of our builds. Put on one zero, their energies agreed within 0.13 meV per atom in nine of ten, but about one magnetic run in fifty ended in another state."}, "notes": ["The moments are spins alone, and a site's is that within a sphere whose radius is about 0.4 of its atom's shortest bond. That holds only a third to three quarters of a 4d or 5d ion's spin.", "The values with spin–orbit coupling rest on a further run, with no atom moved and the spins started along c. All the others leave it out.", "The magnetic orders were compared without spin–orbit coupling, which is strong on Os, and can change which is lowest."], "caution": "Some of these results are doubtful; see the notes after them.", "values": {"magnetic_order": "ferromagnetic", "kind_of_order_is_decided_in_this_method": false, "net_moment_μB_per_formula_unit": 1.0, "magnetisation_T": 0.091, "site_moments_μB": {"Os": 0.43, "O": [0.06, -0.01]}, "with_spin_orbit": {"sizes_of_spin_moments_μB": {"Os": 0.39}, "net_spin_moment_μB_per_formula_unit": 0.92}, "without_it_on_the_same_k_points": {"sizes_of_spin_moments_μB": {"Os": 0.43}, "net_spin_moment_μB_per_formula_unit": 1.0}, "list_of_orders": [{"order": "parallel spins", "energy_meV_per_magnetic_atom": 0}, {"order": "spins opposed in half of the Os–Os pairs at 5.27 Å and none at 5.32 Å", "energy_meV_per_magnetic_atom": 2.9}, {"order": "spins opposed in half of the Os–Os pairs at 5.27 Å and half at 5.32 Å", "energy_meV_per_magnetic_atom": 13.1}, {"order": "spins opposed in none of the Os–Os pairs at 5.27 Å and all at 5.32 Å", "energy_meV_per_magnetic_atom": 23}]}, "structure": {"cell": {"a": 5.299, "c": 5.277}, "sites": [["Sr", "1a", 0, 0, 0], ["Sc", "1d", "1/3", "2/3", 0.5], ["Os", "1f", "2/3", "1/3", 0.5], ["O", "6l", 0.388, 0.029, 0.7028]], "relaxed_in": "r²SCAN", "starting_structure": "a calculated one from the Alexandria database"}, "ground_state": {"method": "r²SCAN", "program": "dft", "energy_above_hull_meV_per_atom": 47}, "notes_on_the_results": {"notes": ["By their coarse meshes of k-points, the list's energies can be several meV off.", "The magnetic order is undecided, since the lowest states are too close to rank with confidence. One of them has opposed spins and no net moment, and the values are for another.", "This is the lowest state found from 14 collinear starts. The list's distances and energies, per Os, are from rougher runs with fewer k-points, on one structure close to the final one. With the two compared states relaxed and with the full k-points, the best other state lies 2.9 meV per Os higher. The list leaves out further states, from +25 up.", "Parallel spins gain 13.2 meV per Os on leaving the crystal's symmetry, under which the electrons share a degenerate level's orbitals equally. That comes from filling some of those orbitals rather than others, together with the distortion, and mostly from the filling if the atoms hardly move.", "A distortion to a lower symmetry strains the crystal by up to 0.9% and shifts atoms by up to 0.03 Å, which is averaged out in the structure that is given. Before that averaging, Os has 6 O (2 at 1.85, 2 at 1.89 and 2 at 1.91 Å).", "Without a U, the gap in r²SCAN of a compound with moments on an open d shell can be several times too narrow."]}}